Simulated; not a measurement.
{"formula": "Ba4SrH10", "space_group": "R-3m", "property": "band gap", "method": {"name": "HSE06, without phonons or spin–orbit coupling, but for the values that name the coupling", "program": "dft", "known_error": "In our tests on 150 semiconductors to which it gave 1 to 4 eV, HSE06 missed the measured gap by 0.3 eV on average, and was up to about 1 eV too narrow in ionic ones."}, "notes": ["Coordinates of k are in the reciprocal axes of the conventional cell."], "structure": {"cell": {"a": 4.416, "c": 54.015}, "sites": [["Ba", "6c", 0, 0, 0.2008], ["Ba", "6c", 0, 0, 0.3976], ["Sr", "3a", 0, 0, 0], ["H", "6c", 0, 0, 0.0467], ["H", "6c", 0, 0, 0.15], ["H", "6c", 0, 0, 0.2517], ["H", "6c", 0, 0, 0.3473], ["H", "6c", 0, 0, 0.4485]], "relaxed_in": "r²SCAN", "starting_structure": "a calculated one from the Alexandria database"}, "values": {"band_gap_eV": 2.06, "gap_type": "indirect", "valence_top_at": "Γ", "conduction_bottom_at": "zone-boundary point k = (0, 0.5, 1)", "least_direct_gap_eV": 3.09, "least_direct_gap_at": "zone-boundary point k = (0, 0.5, 1)", "band_gap_with_spin_orbit_eV": 2.06}, "ground_state": {"method": "r²SCAN", "program": "dft", "energy_above_hull_meV_per_atom": 46, "band_gap_eV": 1.47, "magnetic_order": "none"}, "notes_on_the_results": {"notes": ["Spin–orbit coupling doesn't change the gap in r²SCAN on this structure, and so is taken not to change HSE06's."]}, "run_times": {"this_property": ["HSE06 single point with band energies (15 atoms, 64 k-points, bands at 2 k-points): 26 s on 16 vCPUs (Intel Xeon).", "r²SCAN+SOC single point with band energies (15 atoms, 25 k-points, with a search for the band edges over many further k-points): 13 s on 16 vCPUs (Intel Xeon).", "Together these used 10 vCPU-minutes.", "Of these, the runs added for a study of the band edges with spin–orbit coupling (methods run: r²SCAN+SOC) used 3.5 vCPU-minutes.", "A calculation may also rest on runs that weren't added for it."]}}